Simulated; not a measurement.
{"formula": "Ba2Pd6AuSi", "space_group": "C2/m", "property": "electric field gradients and quadrupole couplings", "method": {"name": "r²SCAN", "program": "our DFT code", "known_error": "These runs use's own PAW data, which differ from the ground state's."}, "notes": ["The gradients are for atoms at rest. Vzz is the tensor's principal value of largest size. A coupling is the size of eQVzz/h, for the isotope's tabulated quadrupole moment Q (Stone, IAEA, INDC(NDS)-0833, 2021). A site's number counts its element's sites in the structure's order.", "Spin–orbit coupling is left out, which can move the gradients at and beside Au. In our tests it moved some heavy elements' by next to nothing, and Bi's in Bi₂Se₃ by over half."], "caution": "Some of these results are doubtful; see the notes after them.", "structure": {"cell": {"a": 11.844, "b": 5.595, "c": 8.458, "beta": 128.93}, "sites": [["Ba", "4i", 0.2686, 0, 0.8135], ["Pd", "4i", 0.254, 0, 0.3936], ["Pd", "8j", 0.0175, 0.246, 0.2941], ["Au", "2a", 0, 0, 0], ["Si", "2d", 0, 0.5, 0.5]], "relaxed_in": "r²SCAN", "starting_structure": "a calculated one from the Alexandria database"}, "values": {"sites": {"Ba": {"Vzz_1e21_V_per_m2": 2.05, "asymmetry": 0.27, "isotope": "137Ba", "quadrupole_coupling_size_MHz": 11.7, "highest_NQR_line_MHz": 5.93}, "Pd1": {"Vzz_1e21_V_per_m2": -9.29, "asymmetry": 0.51, "isotope": "105Pd", "quadrupole_coupling_size_MHz": 148, "highest_NQR_line_MHz": 42.5}, "Pd2": {"Vzz_1e21_V_per_m2": -10.6, "asymmetry": 0.35, "isotope": "105Pd", "quadrupole_coupling_size_MHz": 169, "highest_NQR_line_MHz": 49.6}, "Au": {"Vzz_1e21_V_per_m2": -37.3, "asymmetry": 0.25, "Vzz_axis": "at 34° to its shortest bond (to Pd)", "isotope": "197Au", "quadrupole_coupling_size_MHz": 493, "highest_NQR_line_MHz": 249}, "Si": {"Vzz_1e21_V_per_m2": -5.17, "asymmetry": 0.34}}}, "ground_state": {"method": "r²SCAN", "program": "our DFT code", "energy_above_hull_meV_per_atom": 35, "magnetic_order": "none"}, "notes_on_the_results": {"notes": ["By Löwdin's projections in our DFT code, Au's d orbitals hold 9.69 electrons, and dxy + dx²−y² − (dxz + dyz)/2 − dz² is +0.05, with z along the axis of Vzz. These counts move charge from anions to cations, so they compare only between sites with like neighbours, and to about 0.03 electron. A positive imbalance makes Vzz more positive, but uneven p orbitals, which aren't counted, often outweigh it.", "The gradient at Pd1 and Pd2 is what is left of large parts that cancel. In our repeats of gradients over 0.3 × 10²¹ V/m² that passed our other checks, our DFT code's and VASP's sizes differed by over a quarter at 3 of 36 sites of Pd.", "The gradient at Au is less sure than the known error says. Those of linear gold(I) were 11 to 38% too small, and those of square-planar gold(III) up to 1.9 mm/s off, most of all where the measured one is near zero.", "At Ba, Pd1, Pd2 and Si, a coarser mesh of k-points may change the gradient by up to a quarter, or by 0.04 × 10²¹ V/m² where it is small."]}, "run_times": {"this_property": ["Our DFT code, r²SCAN single point with electric field gradients (10 atoms, 2,025 k-points): 83 s on 16 vCPUs (Intel Xeon).", "Our DFT code, r²SCAN single point with electric field gradients on a coarser k-mesh as a check (10 atoms, 864 k-points): 2.1 min on 4 vCPUs (Intel Xeon).", "Our DFT code, r²SCAN single point (10 atoms, 420 k-points): 20 s on 16 vCPUs (AMD EPYC).", "Together these used 36 vCPU-minutes."]}}